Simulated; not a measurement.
{"formula": "GaSb", "space_group": "F-43m", "property": "point defect", "of": {"defect": "Ga vacancy"}, "method": {"name": "HSE06 supercell at one k-point, with the atoms relaxed from where r²SCAN+rVV10 left them after a search in PBEsol, and corrected for its size, with r²SCAN+rVV10's changes of energy in a larger supercell of 128 atoms", "program": "VASP 6.6.1, with our DFT code for the band gap and the permittivities, and pydefect 0.10.1 for the correction", "known_error": "This sort of defect wasn't checked systematically, but donors' levels deeper than 0.1 eV were 0.3 eV from measured ones on average, and anion vacancies' 0.5 eV; those tests had no larger supercell and no relaxation in the hybrid."}, "notes": ["The remaining notes are on the crystal's structure and ground state.", "Without spin–orbit coupling, a narrow gap in r²SCAN+rVV10 of a compound of Sb, Te, Hg or Tl can be too wide as well as too narrow.", "With spin–orbit coupling a gap in r²SCAN+rVV10 is usually too narrow, so it needn't be nearer the real one than the gap without."], "caution": "Some of these results are doubtful; see the notes after them.", "structure": {"cell": {"a": 6.104}, "sites": [["Ga", "4a", 0, 0, 0], ["Sb", "4c", 0.25, 0.25, 0.25]], "relaxed_in": "r²SCAN+rVV10", "starting_structure": "a calculated one from the Materials Project"}, "values": {"host_band_gap_eV": 0.87}, "ground_state": {"method": "r²SCAN+rVV10", "program": "our DFT code", "energy_above_hull_meV_per_atom": 0, "magnetic_order": "none"}, "notes_on_the_results": {"notes": ["Charges from +1 to −3 were calculated, in a supercell of 54 atoms whose images lie 12.9 Å apart. There, at one mean-value k-point, away from Γ, VASP relaxed ten defect structures with PBEsol, and then, with r²SCAN+rVV10, the best at each charge that the defect held. A relaxation stops, often at its first step in the second functional, once it is predicted to gain under 4 meV more in the first or 8 meV in the second, and that gain is counted. One that runs out of steps may have up to 50 meV left. The size correction (after Kumagai and Oba) uses a static permittivity of 16.2. Across a direct gap of only 0.52 eV that permittivity may be too large, and so the correction too small.", "VASP then relaxed the perfect cell and three of the defect's structures in HSE06, on the same lattice but without dispersion forces. The perfect cell's atoms hardly moved. The valence-band top is the perfect cell's highest level, moved by r²SCAN's step from its k-point to the true top, and the gap of 0.9 eV is HSE06's by our DFT code. These values leave out spin–orbit coupling, which narrows the ground state's gap by 0.22 eV.", "A carrier is widely spread in the hybrid. In so small a cell its exchange with itself and the size correction then make its level too deep, so that isn't settled. In our tests such acceptors came out 0.15 to 0.35 eV deeper than measured.", "With r²SCAN+rVV10, VASP also relaxed the states that are stable or nearly so in a larger supercell, of 128 atoms whose images lie 17.3 Å apart, and corrected them likewise. That changed their energies by +0.43 eV at +1 and +0.06 eV at −3. HSE06 wasn't run in that cell, and its energies at those charges are given the same changes. A still larger cell might move a level by up to as much again, either way.", "As the Fermi level rises through the gap, the defect's charge seems to go from +1 to −2, then −3. (+1/−2) isn't settled: at a charge of 0, a further hole may well be held like the one before it, but this method can't show by how much. The charge of +1 may not be stable at all, since the state at a charge of −1 may lie lower. (−2/−3) isn't settled, and came out 0.77 eV above the valence-band top and 0.11 eV below the conduction-band bottom.", "Counting from the valence-band top, the study from r²SCAN+rVV10's energies, in the same gap, has (+1/−2) at 0.08 eV; (−2/−3) shallow, about 0.14 eV from the valence-band top by a hydrogen-like model.", "At a charge of −3, its 4 nearest Sb (at first 2.64 Å away) move by 0.2 to 0.5 Å inwards. At a charge of −2, with one unpaired electron and 51% of the atoms' spin on three Sb, its 4 nearest Sb (at first 2.64 Å away) move by 0.2 to 0.5 Å inwards. At a charge of +1, one Sb atom nearby moves 2.1 Å, into the empty site, and then has 3 Sb at 2.86 to 2.91 Å and 1 Ga at 3.31 Å.", "The defect's own relaxation in HSE06 gained 0.03 eV at +1, 0.06 eV at −2 and 0.00 eV at −3. At a charge of −2 a carrier has a wide orbital, which in so small a cell gains up to 0.09 eV too much by exchange with itself, so it may be bound that much less.", "At a charge of −1 or above, the vacancy's holes can bond the anions around it in many ways. So further starting structures brought those anions together, or moved one towards the empty site. The most promising new structures, if any, were also relaxed in r²SCAN+rVV10, and count where it finds them clearly lower. A still lower one isn't ruled out. That near the conduction-band bottom, and at so high a charge, (−2/−3) may not lie in the gap at all, given the error of the correction for the cell's size.", "These further numbers aren't settled. By HSE06's own states, at +1, −2 and −3, (+1/−2) lies 0.11 eV above the valence-band top. The energy of so spread a hole depends on the cell. At its one k-point, the perfect crystal's highest filled level lies 0.14 eV below the valence-band top, and the hole gains up to 0.09 eV by exchange with itself.", "At a charge of +1 it has in effect become Sb on Ga's site beside a vacancy of Sb. No barrier to that change was calculated, so a plain vacancy may persist, with other levels. Only the nearest neighbours are listed, so longer bonds may be left out."]}, "run_times": {"this_property": ["Our DFT code, r²SCAN single point, 2 runs (2 atoms): 3 s (6×6×6 k-mesh) and 4 s (9×9×9 k-mesh) on 4 vCPUs (AMD EPYC).", "Our DFT code, r²SCAN single point with band energies, 3 runs (2 atoms, 7×7×7 k-mesh): from 3 s (bands at 9 k-points) to 5 s (bands at 83 k-points) on 4 vCPUs (AMD EPYC), summing to 12 s.", "Our DFT code, HSE06 single point with band energies (2 atoms, 7×7×7 k-mesh, bands at 3 k-points): 19 s on 16 vCPUs (AMD EPYC).", "Our DFT code, r²SCAN DFPT Γ-point phonons, permittivity and Born charges with their ground state (2 atoms, 9×9×9 k-mesh, further k-points of its own for the field's response): 13 s on 4 vCPUs (AMD EPYC).", "pydefect, finite-size charge corrections, 16 runs: 2 to 3 s each on 4 vCPUs, summing to 43 s.", "Its runs, timed or not, include those on the perfect crystal, and the semilocal search for the defect's structures."]}}